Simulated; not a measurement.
{"formula": "Ba2IrO4", "space_group": "P4/mmm", "property": "relaxed structure and formation energy", "method": {"name": "r²SCAN", "program": "dft", "known_error": "On oxides and halides in our tests, it missed measured formation enthalpies by 0.07 eV per atom and volumes by 1% on average. Its competing phases and elements may have used any of our builds. Put on one zero, their energies agreed within 0.13 meV per atom in nine of ten, but about one magnetic run in fifty ended in another state."}, "notes": ["A learned potential took the relaxation's first steps, and DFT finished it. No distortion of lower symmetry was looked for, except any that an order of spins or orbitals brings, so the crystal may be unstable against one.", "The values with spin–orbit coupling rest on a further run, with no atom moved and the spins started along c. All the others leave it out.", "The hull is built from a list of measured and predicted phases of these elements, in the same method. Most of those were relaxed by a learned potential and then loosely by DFT, which in a few left the potential's cell as it was.", "In our tests the cohesive energies of 22 transition metals missed by 0.4 eV per atom on average, and a compound carries its elements' errors in proportion.", "Through its 8 O, Ba shares faces with 2 Ba, edges with 4 Ba and 4 Ir, and corners with 8 Ba. Through its 4 O, Ir shares edges with 8 Ba.", "The formation energy is relative to bcc Ba, fcc Ir and O₂ molecules.", "Its gap is called direct or indirect in the zone of the magnetic cell, which is twice as large as the crystal's primitive cell and folds its bands.", "With spin–orbit coupling a gap in r²SCAN is usually too narrow, so it needn't be nearer the real one than the gap without.", "The magnetic orders were compared without spin–orbit coupling, which is strong on Ir, and can change which is lowest.", "r²SCAN can choose the wrong magnetic order, or give one to a crystal that really has none."], "caution": "Some of these results are doubtful; see the notes after them.", "structure": {"cell": {"a": 6.075, "c": 3.635}, "sites": [["Ba", "2e", 0, 0.5, 0.5], ["Ir", "1a", 0, 0, 0], ["O", "4j", 0.2221, 0.2221, 0]], "relaxed_in": "r²SCAN", "before_relaxation": {"source": "a calculated one from the Alexandria database", "space_group": "P4/mmm", "cell": {"a": 6.136, "c": 3.691}, "sites": [["Ba", "2e", 0, 0.5, 0.5], ["Ir", "1a", 0, 0, 0], ["O", "4j", 0.2226, 0.2226, 0]]}}, "values": {"formation_energy_eV_per_atom": -2.12, "energy_above_hull_meV_per_atom": 20, "cohesive_energy_eV_per_atom": 5.34, "band_gap_eV": 1.04, "gap_is_direct": false, "least_direct_gap_eV": 1.07, "density_g_per_cm3": 6.57, "volume_Å3_per_atom": 19.16, "magnetic_order": "antiferromagnetic", "kind_of_order_is_decided_in_this_method": true, "net_moment_μB_per_formula_unit": 0.0, "formation_energy_with_spin_orbit_eV_per_atom": -2.126, "band_gap_with_spin_orbit_eV": 0.9, "dimensions_of_bonding": 3, "is_polar": false, "nearest_neighbours_Å": {"Ir–O": 1.91, "Ba–O": 2.82}, "neighbours": {"Ba": "8 O at 2.82 Å [distorted BaO₈ cube]", "Ir": "4 O at 1.91 Å [IrO₄ square]", "O": "1 Ir at 1.91 Å and 4 Ba at 2.82 Å"}, "shortest_distances_of_other_pairs_Å": {"Ba–Ir": 3.54, "Ba–Ba": 3.64, "Ir–Ir": 3.64}, "lowest_mixture_of_other_formulas": [{"formula": "Ba5Ir2O9", "space_group": "P321", "share_of_atoms": 0.653, "formation_energy_eV_per_atom": -2.23, "structure_is_by_analogy": true}, {"formula": "Ba4Ir3O10", "space_group": "Cmce", "share_of_atoms": 0.347, "formation_energy_eV_per_atom": -1.971, "structure_is_from": "the Materials Project"}], "energy_above_that_mixture_meV_per_atom": 20}, "measured": ["Measured on Ba2IrO4 (I4/mmm): band gap 0.11 eV (film, 295 K, optical absorption edge)."], "notes_on_the_results": {"notes": ["Another structure of this formula, one built by analogy with a form of Sr₂IrO₄, in space group I4_1/acd, lies 8 meV per atom below the crystal. That structure has a formation energy of −2.128 eV per atom and 15.4 Å³ per atom, and is listed with 28 atoms in its primitive cell. On its own mesh of k-points, that structure's gap is zero in r²SCAN (a full calculation may find another magnetic order, and a gap that differs by about 1 eV).", "Another structure of this formula, one from the Materials Project in space group I4/mmm, lies 6 meV per atom below the crystal.", "The relaxed crystal is itself among the listed phases, one from Alexandria.", "Without a U, the gap in r²SCAN of a compound with moments on an open d shell can be several times too narrow."]}, "run_times": {"relaxation_and_ground_state": ["The learned potential PET-MAD, first guess at the structure, which DFT may not use (7 atoms): 10 s on 4 vCPUs (AMD EPYC).", "r²SCAN single point, 13 runs: from 7 s (7 atoms, 128 k-points, light settings) to 23 s (28 atoms, 32 k-points, spin-polarised, light settings) on 4 vCPUs (AMD EPYC), summing to 3.0 min.", "r²SCAN relaxation (7 atoms, 128 k-points, spin-polarised, 5 steps): 15 s on 4 vCPUs (AMD EPYC).", "r²SCAN single point with band energies, 3 runs (14 atoms, 150 k-points, spin-polarised): from 9 s (bands at 14 k-points) to 12 s (bands at 33 k-points) on 16 vCPUs (AMD EPYC), summing to 33 s.", "r²SCAN single point with band energies (14 atoms, 36 k-points, bands at 12 k-points, spin-polarised): 25 s on 4 vCPUs (AMD EPYC).", "r²SCAN+SOC single point with band energies, 2 runs (14 atoms, 36 k-points): 42 s (bands at 12 k-points) and 4.4 min (with a search for the band edges over many further k-points) on 16 vCPUs (AMD EPYC).", "Together these used 1.8 vCPU-hours."]}}